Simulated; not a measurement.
{"formula": "ZnSO4·H2O", "space_group": "C2/c", "property": "lattice thermal conductivity", "of": {"temperature_K": 600}, "method": {"name": "the phonons' Boltzmann equation with three-phonon, four-phonon and isotope scattering, and wave-like tunnelling between branches, on forces from r²SCAN", "program": "The DFT code, phono3py 4.13 and FourPhonon 1.3, with our own scripts for the force constants", "known_error": "In our tests near 300 K, some in PBEsol, crystals that were too anharmonic for this method or had imaginary modes came out at 0.3 to 4 times the measured value."}, "notes": ["An element's sites are numbered in the order in which the structure lists them.", "Wavevectors q are in the reciprocal axes of the conventional cell.", "The remaining notes are on the crystal's structure and ground state.", "The gap in r²SCAN is typically 20 to 30% too narrow, by our tests."], "caution": "Some of these results are doubtful; see the notes after them.", "structure": {"cell": {"a": 6.822, "b": 7.713, "c": 7.497, "beta": 116.1}, "sites": [["Zn", "4c", 0.25, 0.25, 0], ["H", "8f", 0.0878, 0.0415, 0.7056], ["S", "4e", 0, 0.4103, 0.25], ["O", "4e", 0, 0.8837, 0.25], ["O", "8f", 0.0179, 0.3016, 0.0968], ["O", "8f", 0.1975, 0.4771, 0.8408]], "relaxed_in": "r²SCAN", "starting_structure": "a measured one from the Crystallography Open Database"}, "values": {"conductivity_W_per_m_K": null}, "ground_state": {"method": "r²SCAN", "program": "dft", "energy_above_hull_meV_per_atom": 0, "magnetic_order": "none"}, "notes_on_the_results": {"notes": ["The conductivity isn't settled, since the calculation gives its phonons a mean width of 15.4% of their frequencies, counting none as over 100%, which is too wide for the method, whose limit is 8%. That width may be the method's error, since the crystal has stiff bonds, with phonons up to 3362 cm⁻¹, and where such bonds swing, as in a molecular ion, this method can overstate four-phonon scattering. Without four-phonon scattering, whose calculated rates are unsure once they are so high, the mean width would be 4.9%. The fitted force constants give no imaginary phonon.", "The solution itself came to 1.58 W/(m K), as a mean over directions. That and the figures below may be far off, and count as no values. In our tests, crystals that were too anharmonic mostly came out at 0.4 to 0.9 times their measured conductivities, but CuI at 4 times. The force constants were fitted to the forces in 78 randomly displaced supercells, with Born charges found by perturbation theory with r²SCAN.", "By direction, the solution came to 2.10 W/(m K) along a, 1.47 along b and 1.61 along c, and its principal values are 1.07, 1.47 and 2.20. The lowest lies 18° from the normal to a and b.", "The heat capacity is 3.26 MJ/(m³ K). In displacements as large as classical thermal motion's, the cubic forces are 21% of the harmonic ones. The strongest bonds set that figure, which says little of a loosely held atom. Over all the modes, most of which carry little heat, the phonons' widths are on average 15.4% of their frequencies, and would be 4.9% without four-phonon scattering. Four-phonon collisions make 48% of the scattering of those that carry the heat.", "Half of the heat is carried by phonons below 63 cm⁻¹, and nine tenths below 300, in a spectrum that reaches 3362 and whose widest gap runs from 1591 to 3283. Half is carried by free paths of over 2.7 nm, in modes that hold 1.2% of the heat capacity. Half is carried by phonons that are faster than 2.6 km/s, and half by those that live longer than 1.0 ps. These medians follow whichever modes still carry the heat, so more scattering can raise them. Those figures are of the mean over directions. In the worst one, half of the heat is carried by modes that hold 0.48% of the heat capacity, and the carriers' velocities have a median component that way of 1.8 km/s, and their lifetimes a median of 1.3 ps. In the best, those are 1.1%, 2.0 km/s and 0.64 ps.", "By frequency, in steps of 100 cm⁻¹ from zero, the shares of the heat are 69, 14, 6, 2, 0, 1 and 3%, with 4% above 700. By branch, counted from the lowest at each wavevector, the first 6 carry 22, 26, 20, 3, 2 and 2%, and the other 48 together 25%.", "These are the 8 modes with the largest shares of the heat on this mesh of 350 wavevectors, each with its number of equivalent wavevectors, its frequency, speed and lifetime, and their joint share: branch 3 at q = (0, 1/5, 0), ×2, 44 cm⁻¹, 4.9 km/s, 4.4 ps, 4.3%; branch 3 at q = (0, 0, 1/5), ×2, 49 cm⁻¹, 4.8 km/s, 4.8 ps, 4.3%; branch 2 at q = (1/7, 0, −1/5), ×2, 30 cm⁻¹, 3.2 km/s, 6.7 ps, 2.7%; branch 3 at q = (1/7, 0, 0), ×2, 43 cm⁻¹, 5.8 km/s, 2.5 ps, 2.7%; branch 2 at q = (0, 1/5, 0), ×2, 26 cm⁻¹, 3.0 km/s, 5.9 ps, 2.1%; branch 2 at q = (1/7, 0, 0), ×2, 27 cm⁻¹, 3.4 km/s, 5.7 ps, 2.1%; branch 2 at q = (1/7, 1/5, 0), ×4, 36 cm⁻¹, 3.3 km/s, 2.6 ps, 1.8%; branch 2 at q = (0, 0, 1/5), ×2, 31 cm⁻¹, 3.1 km/s, 4.5 ps, 1.7%. The modes nearest Γ also stand for the longer waves that the mesh misses, so their shares, and those of the lowest frequencies, depend on the mesh. The four-phonon rates are sampled at random, so the lifetime and share of a mode that is scattered mostly that way can be far off.", "It would be 57% higher without four-phonon scattering, the same with one isotope of each element, and the same by relaxation times, which treat every collision as resisting the flow. Tunnelling between modes gives 60% of it, or 0.94 W/(m K), which is left out of the shares of the heat above. Our own correction for the longest sound waves, which phono3py's mesh samples poorly, gives 6% of the conductivity. In grains of 100 nm, whose walls scatter every phonon, it is 1.54 W/(m K), or 97% as much. That includes 0.94 W/(m K) of tunnelling, which was calculated again with the walls' scattering added to the modes' widths. Of the heat in those grains, tunnelling aside, half is carried below 66 cm⁻¹ and nine tenths below 309, and the lowest three branches carry 65%. With tunnelling, the conductivity within such a grain is 2.06 W/(m K) along a, 1.42 along b and 1.56 along c. Tunnelling isn't calculated again for the mean values without four-phonon scattering and with one isotope of each element, but is held at 0.94 W/(m K).", "By the fitted force constants, the lowest optical mode at Γ is 59 cm⁻¹, with 89% of its kinetic energy on O (64% on O2 and 21% on O3) and 10% on S; and the lowest mode of the waves that double the cell, at q = (0, 0, 1/2), is 50 cm⁻¹, with 57% of its kinetic energy on O (36% on O2 and 19% on O3), 23% on Zn and 19% on S. A mode can be low because its atoms are heavy, so these shares needn't show which atom is held most loosely.", "At 600 K its phonons are strongly damped. Heat then also shifts their frequencies, which is left out, and can change the value by a third or more. The widths and the four-phonon share may be too high, and the conductivity too low, since the crystal has stiff bonds, with phonons up to 3362 cm⁻¹, and where such bonds swing, as in a molecular ion, this method can overstate four-phonon scattering. Hydrogen's zero-point motion is large, and its effect on the force constants is left out. In our test, r²SCAN gave LiH 1.5 times its measured conductivity, and NaH 3 times a pressed pellet's.", "A separate calculation of its harmonic spectrum, by frozen waves, found no imaginary mode at its own wavevectors."]}, "run_times": {"this_property": ["Drawing of randomly displaced supercells: 2 s on 4 vCPUs (AMD EPYC).", "r²SCAN single point, 66 runs: from 6 s (90 atoms, 4 k-points) to 17 s (90 atoms, 12 k-points) on 16 vCPUs (AMD EPYC), summing to 10 min.", "r²SCAN single point, 16 runs: from 11 s (54 atoms, 4 k-points) to 21 s (54 atoms, 9 k-points) on 4 vCPUs (AMD EPYC), summing to 3.8 min.", "r²SCAN DFPT permittivity and Born charges with their ground state (18 atoms, 63 k-points, further k-points of its own for the field's response): 13 s on 16 vCPUs (AMD EPYC).", "phono3py and FourPhonon, phonon Boltzmann transport with three-phonon scattering and randomly sampled four-phonon processes, after a fit of force constants to given forces (18 atoms, 350 three-phonon q-points): 5.9 min on 16 vCPUs (AMD EPYC).", "Together these used 4.5 vCPU-hours."]}}